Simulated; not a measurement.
{"formula": "Cu2InGaSe4", "space_group": "I-4", "property": "electric field gradients and quadrupole couplings", "method": {"name": "r²SCAN", "program": "dft", "known_error": "In our tests on 74 crystals, 83 quadrupole couplings of various elements lay typically 10% from the measured ones, and within 25% four times in five, though small ones can be far off."}, "notes": ["The gradients are for atoms at rest. Vzz is the tensor's principal value of largest size. A coupling is the size of eQVzz/h, for the isotope's tabulated quadrupole moment Q (Stone, IAEA, INDC(NDS)-0833, 2021). A site's number counts its element's sites in the structure's order.", "Spin–orbit coupling is left out, which can move the gradients at and beside In. In our tests it moved some heavy elements' by next to nothing, and Bi's in Bi₂Se₃ by over half.", "The remaining notes are on the crystal's structure and ground state.", "r²SCAN puts Cu's and Ag's filled d levels too high, so such a compound's gap is typically 0.6 to 1.1 eV too narrow, and can close."], "structure": {"cell": {"a": 5.702, "c": 11.402}, "sites": [["Cu", "2a", 0, 0, 0], ["Cu", "2c", 0, 0.5, 0.25], ["In", "2b", 0, 0, 0.5], ["Ga", "2d", 0, 0.5, 0.75], ["Se", "8g", 0.2337, 0.2356, 0.1309]], "relaxed_in": "r²SCAN", "starting_structure": "a calculated one from the Materials Project"}, "values": {"sites": {"Cu1": {"Vzz_1e21_V_per_m2": -0.39, "asymmetry": 0.0, "Vzz_axis": "along c", "isotope": "63Cu", "quadrupole_coupling_size_MHz": 2.07, "highest_NQR_line_MHz": 1.04}, "Cu2": {"Vzz_1e21_V_per_m2": 1.28, "asymmetry": 0.0, "Vzz_axis": "along c", "isotope": "63Cu", "quadrupole_coupling_size_MHz": 6.8, "highest_NQR_line_MHz": 3.4}, "In": {"Vzz_1e21_V_per_m2": -1.02, "asymmetry": 0.0, "isotope": "115In", "quadrupole_coupling_size_MHz": 19.0, "highest_NQR_line_MHz": 3.17}, "Ga": {"Vzz_1e21_V_per_m2": 0.37, "asymmetry": 0.0, "isotope": "69Ga", "quadrupole_coupling_size_MHz": 1.52, "highest_NQR_line_MHz": 0.762}, "Se": {"Vzz_1e21_V_per_m2": -16.1, "asymmetry": 0.7}}}, "ground_state": {"method": "r²SCAN", "program": "dft", "energy_above_hull_meV_per_atom": 4, "magnetic_order": "none"}, "notes_on_the_results": {"notes": ["By Löwdin's projections, Cu1's d orbitals hold 9.83 electrons, and dxy + dx²−y² − (dxz + dyz)/2 − dz² is +0.01, with z along the axis of Vzz; Cu2's d orbitals hold 9.83 electrons, and dxy + dx²−y² − (dxz + dyz)/2 − dz² is 0.00, with z along the axis of Vzz. These counts move charge from anions to cations, so they compare only between sites with like neighbours, and to about 0.03 electron. A positive imbalance makes Vzz more positive, but uneven p orbitals, which aren't counted, often outweigh it."]}, "run_times": {"this_property": ["r²SCAN single point with electric field gradients (8 atoms, 200 k-points): 17 s on 4 vCPUs (AMD EPYC).", "r²SCAN single point (8 atoms, 200 k-points): 19 s on 4 vCPUs (AMD EPYC).", "Together these used 2.4 vCPU-minutes."]}}